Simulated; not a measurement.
{"formula": "Zr2FeH5", "space_group": "P4/ncc", "property": "magnetic ground state among collinear orders", "method": {"name": "r²SCAN", "program": "dft", "known_error": "On metals of V to Ni other than oxides and halides in our tests, it told rightly whether a magnet has a net moment or is an antiferromagnet in 82 of 96, made strong magnets' net moments 14% too large on average, and gave moments to 13 of 22 that have no magnetic order. Its competing phases and elements may have used one too. Put on one zero, their energies agreed within 0.13 meV per atom in nine of ten, but about one magnetic run in fifty ended in another state."}, "notes": ["The moments are spins alone, and a site's is that within a sphere whose radius is about 0.4 of its atom's shortest bond.", "Plain r²SCAN's moments in the antiferromagnetic metals that we tested were about right where the measured ones are large, but 1 to 2 μB too high where those are about 2 μB or less. Plain r²SCAN also gives moments, small or large, to many metals that have no magnetic order.", "r²SCAN puts the magnetic metals Cr, Fe and Co too low in energy beside many of their compounds, so this crystal's energy above the hull may be too high."], "caution": "Some of these results are doubtful; see the notes after them.", "values": {"magnetic_order": "antiferromagnetic", "kind_of_order_is_decided_in_this_method": true, "net_moment_μB_per_formula_unit": 0.0, "site_moments_μB": {"Fe": [1.64, -1.64]}, "list_of_orders": [{"order": "the ground state's order (spins opposed in all of the Fe–Fe pairs at 2.83 Å, none at 4.92 Å and none at 6.95 Å)", "energy_meV_per_magnetic_atom": -56}, {"order": "spins opposed in all of the Fe–Fe pairs at 2.83 Å, half at 4.92 Å and half at 6.95 Å", "energy_meV_per_magnetic_atom": -8.3}, {"order": "spins opposed in half of the Fe–Fe pairs at 2.83 Å, half at 4.92 Å and none at 6.95 Å", "energy_meV_per_magnetic_atom": -7.6}, {"order": "spins opposed in all of the Fe–Fe pairs at 2.83 Å, half at 4.92 Å and all at 6.95 Å", "energy_meV_per_magnetic_atom": -3.8}, {"order": "parallel spins (2.0 μB on Fe)", "energy_meV_per_magnetic_atom": 0}]}, "structure": {"origin_choice": 2, "cell": {"a": 6.895, "c": 5.692}, "sites": [["Zr", "8f", 0.0879, 0.9121, 0.25], ["Fe", "4c", 0.25, 0.25, 0.013], ["H", "4b", 0.75, 0.25, 0], ["H", "16g", 0.0309, 0.1634, 0.0736]], "relaxed_in": "r²SCAN", "starting_structure": "a calculated one from the Materials Project"}, "ground_state": {"method": "r²SCAN", "program": "dft", "energy_above_hull_meV_per_atom": 65}, "notes_on_the_results": {"notes": ["By their coarse meshes of k-points, the list's energies can be several meV off.", "Spins are opposed in all of the Fe–Fe pairs at 2.85 Å. The spins form alternating (001) layers, 2.8 Å apart.", "This is the lowest state found from 20 collinear starts. The list's distances and energies, per Fe, are from rougher runs with fewer k-points, on the structure relaxed from parallel spins. With the two compared states relaxed and with the full k-points, this state lies 66 meV per Fe below parallel spins. The list leaves out further states, from +14.8 up."]}}